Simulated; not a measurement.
{"formula": "InAl2Sb3", "space_group": "Cc", "property": "point defect", "of": {"defect": "Sb vacancy", "site": ["Sb", "4a", 0.1344, 0.0909, 0.3869]}, "method": {"name": "r²SCAN+rVV10 supercell at one k-point, searched from several starting structures in PBEsol, corrected for its size, and set against HSE06's band edges", "program": "VASP 6.6.1, with our DFT code for the band edges and the permittivity, and pydefect 0.10.1 for the correction", "known_error": "Seven anion vacancies' levels were 0.6 eV from measured ones on average; formation energies were 0.5 eV off for Schottky and Frenkel pairs, nearly all in halides, and a like calculation of neutral oxygen vacancies was 0.8 eV off."}, "notes": ["Charges from +3 to −3 were calculated, in a supercell of 48 atoms whose images lie 11.7 Å apart. There, at one mean-value k-point, away from Γ, VASP relaxed 22 defect structures with PBEsol, and then, with r²SCAN+rVV10, the best at each charge that the defect held. A relaxation stops, often at its first step in the second functional, once it is predicted to gain under 4 meV more in the first or 8 meV in the second, and that gain is counted. One that runs out of steps may have up to 50 meV left. The size correction (after Kumagai and Oba) uses a static permittivity of 12.8 to 12.9 by axis. Of three sites it is on the one that is lowest at a charge of +3, by 0.20 and 0.24 eV in PBEsol. Its other charges were started only there, and on another site its levels may differ.", "The remaining notes are on the crystal's structure and ground state.", "The gap in r²SCAN+rVV10 is typically 20 to 30% too narrow, by our tests.", "With spin–orbit coupling a gap in r²SCAN+rVV10 is usually too narrow, so it needn't be nearer the real one than the gap without."], "caution": "Some of these results are doubtful; see the notes after them.", "structure": {"cell": {"a": 7.675, "b": 13.308, "c": 7.675, "beta": 109.31}, "sites": [["In", "4a", 0, 0.0856, 0], ["Al", "4a", 0.0003, 0.253, 0.5006], ["Al", "4a", 0.0006, 0.4171, 1.0001], ["Sb", "4a", 0.1111, 0.4177, 0.3686], ["Sb", "4a", 0.1311, 0.2583, 0.8701], ["Sb", "4a", 0.1344, 0.0909, 0.3869]], "relaxed_in": "r²SCAN+rVV10", "starting_structure": "a calculated one from the Alexandria database"}, "values": {"host_band_gap_eV": 1.62, "stable_charges": [1, 0, -1, -2, -3], "transition_levels": [{"charges": "+1/0", "above_valence_band_eV": 0.45, "below_conduction_band_eV": 1.17}, {"charges": "0/-1", "above_valence_band_eV": 0.45, "below_conduction_band_eV": 1.17}, {"charges": "-1/-2", "above_valence_band_eV": 1.21, "below_conduction_band_eV": 0.41}, {"charges": "-2/-3", "above_valence_band_eV": 1.26, "below_conduction_band_eV": 0.35}], "formation_energy_with_fermi_level_at_valence_band_top_eV": {"+3": 2.69, "+2": 2.65, "+1": 2.12, "0": 2.57, "-1": 3.01, "-2": 4.22, "-3": 5.49}, "formation_energy_with_fermi_level_in_mid_gap_eV": 2.2, "growth_for_these_energies": {"favours_the_defect": "most", "chemical_potentials_from_elements_at_0_K_eV": {"Sb": -0.41}, "in_equilibrium_with": ["elemental In", "solid AlSb from the Materials Project", "solid InAlSb₂ from Alexandria"]}, "opposite_growth": {"chemical_potentials_from_elements_at_0_K_eV": {"Sb": 0.0}, "in_equilibrium_with": ["elemental Sb"], "adds_to_formation_energy_eV": 0.41}, "unpaired_electrons": {"+1": 0, "0": 1, "-1": 0, "-2": 1, "-3": 0}, "capture_of_a_carrier": {"charge_before": 0, "captures": "electron", "zero_phonon_line_eV": 1.17, "relaxation_energy_eV": 0.28, "mean_phonon_energy_meV": 16, "huang_rhys_factor": null, "classical_barrier_to_nonradiative_capture_eV": 0.72, "emission_peak_if_radiative_eV": 0.9, "emission_width_at_300_K_eV": 0.29}}, "ground_state": {"method": "r²SCAN+rVV10", "program": "our DFT code", "energy_above_hull_meV_per_atom": 1, "magnetic_order": "none"}, "notes_on_the_results": {"notes": ["Aligned by the mean electrostatic potential, HSE06's valence-band top lies 0.18 eV below r²SCAN+rVV10's, and its conduction-band bottom 0.12 eV above r²SCAN+rVV10's, whose gap is 1.32 eV with the supercell's settings. These values leave out spin–orbit coupling, which narrows the ground state's gap by 0.21 eV. Unless it is said below, a deep level stays put while those edges move, so its depth changes by that edge's shift.", "At a charge of +1, its 2 nearest Al (at first 2.66 Å away) move by 0.2 to 0.5 Å outwards, and its 2 nearest In (at first 2.81 Å away) move about 0.65 Å inwards. At a charge of 0, with one unpaired electron and 42% of the atoms' spin on one In and one Al, one In atom nearby moves 1.1 Å towards the site, and then has 3 Sb at 3.00 to 3.10 Å, 2 Al at 3.16 to 3.58 Å and 1 In at 3.22 Å. At a charge of −1, one In atom nearby moves 1.1 Å towards the site, and then has 2 Al at 2.96 to 3.49 Å, 3 Sb at 2.96 to 3.18 Å and 1 In at 3.43 Å, while one other In atom moves 0.8 Å towards the site. At a charge of −2, with one unpaired electron and 32% of the atoms' spin on one In and one Sb, its 2 nearest Al (at first 2.66 Å away) move about 0.75 Å inwards, and its 2 nearest In (at first 2.81 Å away) move about 0.7 Å inwards. At a charge of −3, one Al atom nearby moves 1.0 Å towards the site, and then has 3 Sb at 2.75 to 3.00 Å, 1 Al at 2.79 Å and 1 In at 3.01 Å, while one other Al atom moves 0.9 Å towards the site.", "At a charge of +3 it or the atoms near it can rearrange, but the best such structure that was found misses being stable by 0.57 eV where it comes nearest: its 2 nearest Al (at first 2.66 Å away) move about 0.55 Å outwards, and its 2 nearest In (at first 2.81 Å away) move about 0.5 Å outwards.", "These energies put the crystal 1 meV per atom above its competing phases of other formulas, which is within the functional's error, so it is taken as level with them, which narrows the chemical potentials' range or fixes them.", "At a charge of 0 the defect can capture an electron from the conduction-band bottom, which frees 1.17 eV. The atoms then move, by 9.3 amu^½ Å in mass-weighted distance, and give 0.28 eV to phonons, so the emission peaks at 0.90 eV. Of that relaxation, 0.03 eV is the correction for the cell's size, mostly for the ions' polarisation beyond it. The motion and its forces are only those within the cell. By the forces that set off that motion, the phonons' mean energy is 16 meV, and so the Huang–Rhys factor is 18. That makes the band 0.15 eV wide at half its height in the cold, and 0.29 eV at 300 K. The two states' parabolas cross 0.72 eV up, which is the classical barrier to capture without light. Any error in HSE06's gap passes into these energies. Stiff modes rule the phonons' mean energy, and far softer ones the atoms' motion, so that Huang–Rhys factor can't be trusted. In our tests in GaN, this method's emission peaks were 0.15 to 0.9 eV too low.", "The size correction reaches 1.7 eV, so the energy at a charge of −3 is less sure. The charges 0 and −2 are stable by 0.03 eV at most, which is within this method's error, so they may not all be stable. Only the nearest neighbours are listed, so longer bonds may be left out."]}, "run_times": {"this_property": ["Our DFT code, r²SCAN single point, 2 runs (12 atoms): 11 s (3×3×3 k-mesh) and 29 s (5×5×5 k-mesh) on 4 vCPUs (AMD EPYC).", "Our DFT code, r²SCAN single point with band energies (12 atoms, 3×3×3 k-mesh, bands at 72 k-points): 20 s on 16 vCPUs (AMD EPYC).", "Our DFT code, r²SCAN single point with band energies, 3 runs (12 atoms): from 13 s (3×3×3 k-mesh, bands at 8 k-points) to 20 s (4×4×4 k-mesh, bands at 4 k-points) on 4 vCPUs (AMD EPYC), summing to 53 s.", "Our DFT code, HSE06 single point with band energies (12 atoms, 36 k-points, bands at 2 k-points): 2.5 min on 16 vCPUs (AMD EPYC).", "Our DFT code, r²SCAN DFPT Γ-point phonons, permittivity and Born charges with their ground state (12 atoms, 4×4×4 k-mesh, 6×6×6 k-mesh for the density and further k-points of its own for the field's response): 7.3 min on 16 vCPUs (AMD EPYC).", "pydefect, finite-size charge corrections, 28 runs: 2 to 3 s each on 4 vCPUs, summing to 62 s.", "Its runs, timed or not, include those on the perfect crystal, and any on an element, but not those behind its hull of competing phases."]}}